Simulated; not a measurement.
{"formula": "Co2TaSe3", "space_group": "P2_1/m", "property": "relaxed structure and formation energy", "method": {"name": "r²SCAN+rVV10", "program": "dft", "known_error": "On layered crystals in our tests, it missed measured formation enthalpies by 0.08 eV per atom and volumes by 1.9% on average. Its competing phases and elements may have used any of our builds. Put on one zero, their energies agreed within 0.13 meV per atom in nine of ten, but about one magnetic run in fifty ended in another state."}, "notes": ["A learned potential took the relaxation's first steps, and DFT finished it. No distortion of lower symmetry was looked for, except any that an order of spins or orbitals brings, so the crystal may be unstable against one.", "The values with spin–orbit coupling rest on a further run, with no atom moved and the spins started along c. All the others leave it out.", "The hull is built from a list of measured and predicted phases of these elements, in the same method. Most of those were relaxed by a learned potential and then loosely by DFT, which in a few left the potential's cell as it was.", "In our tests the cohesive energies of 22 transition metals missed by 0.4 eV per atom on average, and a compound carries its elements' errors in proportion.", "A label such as Co1 counts that element's sites, in the structure's order.", "The formation energy is relative to ferromagnetic fcc Co (lower in r²SCAN+rVV10 than its usual form), bcc Ta and trigonal Se.", "Our list of phases has no other structure of this formula, so none was compared.", "r²SCAN+rVV10 can give a metal moments that are too large, or that the real one lacks, and can choose the wrong order.", "r²SCAN puts the magnetic metals Cr, Fe and Co too low in energy beside many of their compounds, so this crystal's energy above the hull may be too high."], "caution": "Some of these results are doubtful; see the notes after them.", "structure": {"cell": {"a": 6.977, "b": 3.612, "c": 9.619, "beta": 103.17}, "sites": [["Co", "2e", 0.0447, 0.25, 0.4283], ["Co", "2e", 0.6114, 0.25, 0.0843], ["Ta", "2e", 0.2066, 0.25, 0.7006], ["Se", "2e", 0.5637, 0.25, 0.8266], ["Se", "2e", 0.7252, 0.25, 0.4919], ["Se", "2e", 0.9617, 0.25, 0.171]], "relaxed_in": "r²SCAN+rVV10", "before_relaxation": {"source": "a calculated one from the Alexandria database", "space_group": "P2_1/m", "cell": {"a": 7.464, "b": 3.575, "c": 10.072, "beta": 108.63}, "sites": [["Co", "2e", 0.0393, 0.25, 0.43], ["Co", "2e", 0.587, 0.25, 0.0852], ["Ta", "2e", 0.2209, 0.25, 0.7026], ["Se", "2e", 0.5722, 0.25, 0.8421], ["Se", "2e", 0.7377, 0.25, 0.4902], ["Se", "2e", 0.9298, 0.25, 0.1767]]}}, "values": {"formation_energy_eV_per_atom": -0.503, "energy_above_hull_meV_per_atom": 75, "cohesive_energy_eV_per_atom": 4.91, "band_gap_eV": 0.0, "states_at_fermi_level_per_eV_per_atom": 0.04, "unenhanced_sommerfeld_coefficient_mJ_per_K2_per_mol_of_atoms": 0.1, "density_g_per_cm3": 7.54, "volume_Å3_per_atom": 19.67, "magnetic_order": "antiferromagnetic", "kind_of_order_is_decided_in_this_method": false, "net_moment_μB_per_formula_unit": 0.0, "formation_energy_with_spin_orbit_eV_per_atom": -0.501, "band_gap_with_spin_orbit_eV": 0.0, "states_at_fermi_level_with_spin_orbit_per_eV_per_atom": 0.04, "dimensions_of_bonding": 2, "is_polar": false, "nearest_neighbours_Å": {"Co–Se": 2.4, "Ta–Se": 2.51}, "neighbours": {"Co1": "4 Se (1 at 2.41, 2 at 2.42 and 1 at 2.44 Å), 2 Co at 2.44 Å and 3 Ta (1 at 2.61 and 2 at 2.62 Å) [CoSe₄ tetrahedron, angles 96 to 120°]", "Co2": "4 Se (1 at 2.40, 1 at 2.43 and 2 at 2.44 Å), 2 Co at 2.68 Å and 2 Ta at 2.82 Å [CoSe₄ tetrahedron, angles 95 to 115°]", "Ta": "5 Se (1 at 2.51, 2 at 2.61 and 2 at 2.70 Å) and 5 Co (1 at 2.61, 2 at 2.62 and 2 at 2.82 Å) [1 more Se at 3.50 Å]", "Se1": "3 Co (1 at 2.43 and 2 at 2.44 Å) and 1 Ta at 2.51 Å", "Se2": "3 Co (2 at 2.42 and 1 at 2.44 Å) and 2 Ta at 2.70 Å", "Se3": "2 Co at 2.40 and 2.41 Å and 2 Ta at 2.61 Å"}, "shortest_distances_of_other_pairs_Å": {"Ta–Ta": 3.61}, "lowest_mixture_of_other_formulas": [{"formula": "CoTa2Se5", "space_group": "Cmcm", "share_of_atoms": 0.667, "formation_energy_eV_per_atom": -0.792, "structure_is_by_analogy": true}, {"formula": "Co", "share_of_atoms": 0.188}, {"formula": "Co3Se4", "space_group": "Fd-3m", "share_of_atoms": 0.146, "formation_energy_eV_per_atom": -0.346, "structure_is_from": "the Materials Project"}], "energy_above_that_mixture_meV_per_atom": 75}, "notes_on_the_results": {"notes": ["The states at the Fermi level are averaged over about 0.1 eV. Its bands overlap so little that this average may be what gives it most of them, so they and the Sommerfeld coefficient are only rough.", "Through its 4 Se, Co1 shares edges with 2 Co and 3 Ta, and corners with 3 Co (Co–Se–Co 96 to 110°) and 2 Ta. Through its 4 Se, Co2 shares edges with 2 Co and 2 Ta, and corners with 3 Co (Co–Se–Co 95 to 110°) and 1 Ta. Through its 5 Se, Ta shares edges with 5 Co and 2 Ta, and corners with 3 Co.", "The strongest bonds, judged by their lengths, form layers, and the shortest contact between those is Se–Se at 3.65 Å.", "The magnetic order is undecided, since the lowest states are too close to rank with confidence.", "Against the structure on which the magnetic orders were first compared, the lowest one's relaxation strains the crystal by up to 1.7% and shifts atoms by up to 0.15 Å.", "Any gap is under 0.05 eV, as the valence and conduction bands touch or nearly do.", "With spin–orbit coupling it has no gap, as the valence and conduction bands touch. Without it there is none, as they touch.", "Its bands, in r²SCAN+rVV10, touch or overlap only slightly, and that functional can close a real gap."]}, "run_times": {"relaxation_and_ground_state": ["The learned potential PET-OMat, first guess at the structure, which DFT may not use (12 atoms): 10 s on 4 vCPUs (AMD EPYC).", "r²SCAN+rVV10 single point (12 atoms, 48 k-points, spin-polarised): 12 s on 4 vCPUs (AMD EPYC).", "r²SCAN+rVV10 single point, 41 runs (light settings): from 8 s (12 atoms, 192 k-points, spin-polarised) to 75 s (24 atoms, 100 k-points, spin-polarised) on 16 vCPUs, summing to 20 min.", "r²SCAN+rVV10 relaxation, 11 runs (spin-polarised): from 32 s (12 atoms, 168 k-points, 8 steps) to 1.9 min (24 atoms, 84 k-points, 8 steps) on 16 vCPUs, summing to 11 min.", "r²SCAN+rVV10 single point, 2 runs (12 atoms, spin-polarised, light settings): 60 s (180 k-points) and 64 s (168 k-points) on 16 vCPUs (Intel Xeon).", "r²SCAN+rVV10 single point with band energies, 3 runs (24 atoms, 216 k-points, spin-polarised): from 72 s (bands at 39 k-points) to 1.9 min (bands at 22 k-points) on 16 vCPUs, summing to 4.8 min.", "r²SCAN+rVV10 single point with density of states (24 atoms, 42 k-points, 336-point k-mesh for the density of states, spin-polarised): 2.1 min on 16 vCPUs (Intel Xeon).", "r²SCAN+rVV10+SOC single point with density of states (24 atoms, 42 k-points, 336-point k-mesh for the density of states): 24 min on 16 vCPUs (AMD EPYC).", "r²SCAN+rVV10+SOC single point with band energies (24 atoms, 42 k-points, bands at 13 k-points): 57 s on 16 vCPUs (AMD EPYC).", "Together these used 17 vCPU-hours."]}}